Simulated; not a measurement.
{"formula": "KAlF4", "space_group": "P2_1/m", "property": "band gap", "method": {"name": "HSE06, without phonons or spin–orbit coupling, but for the values that name the coupling", "program": "dft"}, "notes": ["Coordinates of k are in the reciprocal axes of the conventional cell."], "values": {"band_gap_eV": 9.42, "gap_type": "direct", "valence_top_at": "Γ", "conduction_bottom_at": "Γ", "least_direct_gap_eV": 9.42, "band_gap_with_spin_orbit_eV": 9.42}, "structure": {"cell": {"a": 6.411, "b": 7.239, "c": 7.344, "beta": 106.63}, "sites": [["K", "2e", 0.4458, 0.25, 0.3619], ["K", "2e", 0.4629, 0.25, 0.8643], ["Al", "2a", 0, 0, 0], ["Al", "2c", 0, 0, 0.5], ["F", "2e", 0.9471, 0.25, 0.9624], ["F", "2e", 0.9549, 0.25, 0.5138], ["F", "4f", 0.0052, 0.0266, 0.2513], ["F", "4f", 0.2841, 0.0333, 0.5768], ["F", "4f", 0.2822, 0.039, 0.064]], "relaxed_in": "r²SCAN", "starting_structure": "a measured one from the Crystallography Open Database"}, "ground_state": {"method": "r²SCAN", "program": "dft", "energy_above_hull_meV_per_atom": 0, "band_gap_eV": 8.02, "magnetic_order": "none"}, "notes_on_the_results": {"notes": ["The valence bands are as high at a point near k = (0.27, 0, −0.06), to within 0.01 eV.", "Spin–orbit coupling doesn't change the gap in r²SCAN on this structure, and so is taken not to change HSE06's."], "on_the_method": {"known_error": "In our tests on 19 halides to which it gave over 6 eV, HSE06 was 2 eV narrower than the measured gap on average."}}, "run_times": {"this_property": ["HSE06 single point with band energies (24 atoms, 20 k-points, bands at 7 k-points): 27 s on 16 vCPUs (AMD EPYC).", "r²SCAN+SOC single point with band energies (24 atoms, 30 k-points, with a search for the band edges over many further k-points): 18 s on 16 vCPUs (AMD EPYC).", "Together these used 12 vCPU-minutes.", "Of these, the runs added for a study of the band edges with spin–orbit coupling (methods run: r²SCAN+SOC) used 4.8 vCPU-minutes.", "A calculation may also rest on runs that weren't added for it."]}}